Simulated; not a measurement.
{"formula": "TiIr4Ga3", "space_group": "Pmma", "property": "electric field gradients and quadrupole couplings", "method": {"name": "r²SCAN", "program": "dft", "known_error": "These runs use's own PAW data, which differ from the ground state's."}, "notes": ["The gradients are for atoms at rest. Vzz is the tensor's principal value of largest size. A coupling is the size of eQVzz/h, for the isotope's tabulated quadrupole moment Q (Stone, IAEA, INDC(NDS)-0833, 2021). A site's number counts its element's sites in the structure's order.", "Spin–orbit coupling is left out, which can move the gradients at and beside Ir. In our tests it moved some heavy elements' by next to nothing, and Bi's in Bi₂Se₃ by over half."], "caution": "Some of these results are doubtful; see the notes after them.", "structure": {"cell": {"a": 8.758, "b": 5.835, "c": 4.422}, "sites": [["Ti", "2a", 0, 0, 0], ["Ir", "4h", 0, 0.2526, 0.5], ["Ir", "4k", 0.25, 0.2545, 0.0571], ["Ga", "2b", 0, 0.5, 0], ["Ga", "2e", 0.25, 0, 0.5511], ["Ga", "2f", 0.25, 0.5, 0.5485]], "relaxed_in": "r²SCAN", "starting_structure": "a calculated one from the Alexandria database"}, "values": {"sites": {"Ti": {"Vzz_1e21_V_per_m2": -0.72, "asymmetry": 0.33, "isotope": "49Ti", "quadrupole_coupling_size_MHz": 4.32, "highest_NQR_line_MHz": 0.916}, "Ir1": {"Vzz_1e21_V_per_m2": 14.0, "asymmetry": 0.55, "Vzz_axis": "at 57° to its shortest bond (to Ga)", "isotope": "191Ir", "quadrupole_coupling_size_MHz": 276, "highest_NQR_line_MHz": 145}, "Ir2": {"Vzz_1e21_V_per_m2": -7.03, "asymmetry": 0.89, "Vzz_axis": "at 45° to its shortest bond (to Ga)", "isotope": "191Ir", "quadrupole_coupling_size_MHz": 139, "highest_NQR_line_MHz": 78.1}, "Ga1": {"Vzz_1e21_V_per_m2": 3.13, "asymmetry": 0.45, "isotope": "69Ga", "quadrupole_coupling_size_MHz": 12.9, "highest_NQR_line_MHz": 6.68}, "Ga2": {"Vzz_1e21_V_per_m2": 3.67, "asymmetry": 0.24, "isotope": "69Ga", "quadrupole_coupling_size_MHz": 15.2, "highest_NQR_line_MHz": 7.67}, "Ga3": {"Vzz_1e21_V_per_m2": 1.62, "asymmetry": 0.4, "isotope": "69Ga", "quadrupole_coupling_size_MHz": 6.68, "highest_NQR_line_MHz": 3.43}}}, "ground_state": {"method": "r²SCAN", "program": "dft", "energy_above_hull_meV_per_atom": 55, "magnetic_order": "none"}, "notes_on_the_results": {"notes": ["By Löwdin's projections in the DFT code, Ir1's d orbitals hold 8.10 electrons, and dxy + dx²−y² − (dxz + dyz)/2 − dz² is −0.04, with z along the axis of Vzz; Ir2's d orbitals hold 8.10 electrons, and dxy + dx²−y² − (dxz + dyz)/2 − dz² is +0.05, with z along the axis of Vzz. These counts move charge from anions to cations, so they compare only between sites with like neighbours, and to about 0.03 electron. A positive imbalance makes Vzz more positive, but uneven p orbitals, which aren't counted, often outweigh it.", "The gradient at Ir1 and Ir2 is less sure than the known error says.", "At Ti, Ga1, Ga2 and Ga3, a coarser mesh of k-points may change the gradient by up to a quarter, or by 0.04 × 10²¹ V/m² where it is small.", "Where the asymmetry is near 1, Vzz's sign and axis say little.", "The remaining notes are on the crystal's structure and ground state.", "Started from a learned potential's guess instead, DFT relaxes the crystal into another form, with space group P4/mmm and 14.10 Å³ per atom, which is 24 meV per atom lower, and which the energy above the hull doesn't count."]}, "run_times": {"this_property": ["r²SCAN single point with electric field gradients (16 atoms, 800 k-points): 2.7 min on 4 vCPUs (Intel Xeon).", "r²SCAN single point with electric field gradients on a coarser k-mesh as a check (16 atoms, 384 k-points): 65 s on 4 vCPUs (Intel Xeon).", "r²SCAN single point (16 atoms, 384 k-points): 35 s on 16 vCPUs (Intel Xeon).", "Together these used 25 vCPU-minutes."]}}